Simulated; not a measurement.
{"defect": "interstitial Cu", "place": "0.5 Å into the amorphous In₃GaZn₂O₈ from interface 2, amorphous In₃GaZn₂O₈ over amorphous HfO₂", "stack": "amorphous HfO₂ on amorphous In₃GaZn₂O₈", "series": ["an interstitial at one place by the interface (at atom O186) in a stack of amorphous HfO₂ on amorphous In₃GaZn₂O₈, by its element"], "model": "The clean cell has 260 atoms and is 11.0 × 11.0 Å in the plane. It repeats 14 Å of amorphous In₃GaZn₂O₈ and 12 Å of amorphous HfO₂, with no vacuum. The periodic stack has 14 Å of amorphous In₃GaZn₂O₈ and 12 Å of amorphous HfO₂, with two abrupt interfaces and no hydrogen. Both glasses were melted and quenched together, with walls to keep their cations from mixing, on the learned potential NEP89, and then annealed on the learned potential PET-MAD, while a restraint kept the layers from polarising along the normal. This one was chosen from 8 that r²SCAN relaxed, by their energies, gaps, built-in fields and odd coordinations. It was quenched as InGaZnO₄, and In then replaced half of the Ga, evenly in depth and on the sites with more neighbours. r²SCAN aged it by keeping whichever of 812 local disturbances lowered it, and relaxed its atoms and its period at a fixed area. The glass rearranged on that replacement, with atoms moving by up to 2.3 Å, so a site may have other neighbours than in the InGaZnO₄ stack. The disorder of so small a cell leaves a built-in field of about 0.4 V/nm in the amorphous In₃GaZn₂O₈, in r²SCAN. It is one model of many possible local structures.", "method": "Plane-wave PAW DFT in our DFT code, with waves that fade out about a cutoff of 510 eV and end at 561, the one k-point (¼, ¼, ¼) and 0.01 eV of Gaussian smearing. The meta-GGA r²SCAN and the screened hybrid HSE06 each relaxed all the atoms, at a fixed lattice. The learned potential PET-MAD, which knows no charge, relaxed 72 starts near this site and proposed 22 forms. Rough neutral single points, and then the relaxed states' orbitals, suggested which charges could be stable with the Fermi level between about -0.2 and 3.9 eV on HSE06's scale below. No charge past ±4 was tried, nor past ±2 in a cell that differs from the clean one only by an O atom or an added H. r²SCAN relaxed the likeliest forms, and some that were built by rule, with the charge +4, +3, +2, +1 or 0. In each charge that it held, it also relaxed any new form among the lowest two that another learned potential found from those forms and 32 or more distortions. That search had two rounds, whose starts and forms are counted together, repeats included. The second had more and other distortions, and handed up to twice as many forms to r²SCAN. HSE06 relaxed the lowest of them and further starts, with the charge +3, +2 or +1. Each charge's lowest state was then solved again, in every functional, with a free spin and a search for lower electronic states. A charge counts only if it stays at the defect. Its periodic images are removed by this study's own solution of Komsa and Pasquarello's model, with a Gaussian charge and a fitted dipole between layers of calculated permittivity, lined up at the far atoms. As a check, HSE06 relaxed each state again in a cell of twice the area, without that search. A layer's band edges are calculated apart, in the same functional on a k-mesh, and lined up by the potential at its inner atoms. They are the bulk material's, and lack a thin layer's confinement, though a monolayer's are those of the lone sheet. A crystal's have r²SCAN's shift from spin–orbit coupling, which nothing else has, and a glass's lie in the tails of its bands. No energy has vibrations or temperature.", "known_errors": "Against 10 measured levels of dangling bonds at Si and SiC under SiO₂, HSE06 was 0.58 eV off on average (28% of the gap). That failed our check, as it did no better between like cases than predicting no change. On Si its +1/0 levels were on average 0.31 eV too low (28%), and its 0/−1 levels 0.13 eV too high (12%). On SiC those of a C adatom over a second-layer C, which may not be the measured centre, were 2.01 eV too high (62%). Against 46 measured levels of main-group defects in bulk crystals, placed in the middle of such stacks' channels, HSE06 gave a value for 43, and was 0.13 eV off on average (7% of the gap). That missed our marks, but beat predicting no change between like cases. Against 24 measured levels of transition metals placed likewise, HSE06 was 0.18 eV off on average (13% of the gap). That passed our check. Against 9 measured levels in insulators, which are less surely assigned, HSE06 gave a value for 7, and was 0.54 eV off on average (8% of the insulator's calculated gap), mostly too low. That missed our marks, but beat predicting no change between like cases. Against 36 measured valence offsets at insulators, HSE06 was 0.73 eV off on average (36% of their size), mostly too low. That missed our marks, but beat predicting no change between like cases. HSE06's isotropic hyperfine couplings were a median of 22% from 9 measured ones. That missed our marks, but beat predicting no change between like cases. A 4×4 k-mesh moved r²SCAN's formation energies of seven defects by up to 0.03 eV (about 1%) in a stack on Si that is 12 Å wide, and a Si vacancy's by 0.18 eV (about 5%) in one of 11 Å. The search for forms had one round unless the method says two, and it can miss a lower one, above all in a glass. After one round, a harder search put some charge over 0.1 eV lower in r²SCAN in 18 of 70 random defects, by 0.55 eV on average (19% of those formation energies) and up to 1.3. After two, a third round did so in 8 of 50 others, by 0.47 eV on average (23% of those formation energies) and up to 1.0. A state with fewer than two unpaired electrons had our DFT code's light search for lower electronic states, and its standard one lowered none of 180 such states. In 139 defects, VASP's r²SCAN levels on the same structures differed by 0.02 eV on average (0.8% of the first layer's HSE06 gap).", "notes": ["In HSE06 these atoms have left their sites in the clean stack, by up to 1.9 Å: in charge +3 and +2, Zn53. The energies and levels of such a charge include that rearrangement.", "In HSE06's charge +3, +2 and +1 the stack has rebonded well beyond the defect, and an atom over 5 Å away has moved by over 1 Å. Its energy and levels include that rearrangement.", "A cell of twice the area moves HSE06's energy of charge +3 by -0.22 eV, so the values aren't converged to better than that.", "A level within about 1 eV of an edge of amorphous In₃GaZn₂O₈ may be that of a carrier which the glass traps by itself, beside the defect.", "At a level outside the gap of amorphous In₃GaZn₂O₈, one of the two charges would in time give its carrier to those bands. It stays at the defect here, since this thin cell's gap is wider or its own atoms hold it."], "conventions": "Edges, levels and orbitals count from each functional's own valence edge of amorphous In₃GaZn₂O₈, where that layer comes nearest to the defect. A formation energy has the Fermi level there, and exchanges atoms with fcc Cu. A solid element has its r²SCAN structure, a dense k-mesh, and no spin unless it's Cr, Mn, Fe, Co or Ni. A hybrid's energy for a metal is a doubtful zero, as the program often warned there of an unstable state, and its search lowered Co and Ni by 0.1 to 0.3 eV an atom. Atoms keep their numbers in the clean stack. The near atoms' places count from the defect's centre, with z across the layers. Each is at its periodic image nearest that, so a bond may cross the cell's edge. An IAO charge is an atom's charge in our DFT code's intrinsic atomic orbitals. A distortion includes any shift of whole layers against each other, which so small a cell can exaggerate.", "band_edges_eV": {"HSE06": {"amorphous In₃GaZn₂O₈": {"valence": 0.0, "conduction": 2.26}, "amorphous HfO₂": {"valence": 0.01, "conduction": 5.57}}, "HISS": {"amorphous In₃GaZn₂O₈": {"valence": 0.0, "conduction": 3.19}, "amorphous HfO₂": {"valence": 0.01, "conduction": 6.37}}, "TASK": {"amorphous In₃GaZn₂O₈": {"valence": 0.0, "conduction": 2.07}, "amorphous HfO₂": {"valence": -0.17, "conduction": 5.15}}, "r²SCAN": {"amorphous In₃GaZn₂O₈": {"valence": 0.0, "conduction": 1.18}, "amorphous HfO₂": {"valence": -0.09, "conduction": 4.35}}}, "lowest held charges as the Fermi level rises through the gap of amorphous In₃GaZn₂O₈": {"HSE06": ["+3", "+2"], "HISS": ["+3", "+2", "+1"], "TASK": ["+3", "+2", "+1"], "r²SCAN": ["+3", "+2"]}, "charge_transition_levels": [{"charges": "+3/+2", "eV": {"HSE06": 0.51, "HISS": 0.65, "TASK": 0.17, "r²SCAN": 0.19}, "against amorphous In₃GaZn₂O₈": {"in the gap": ["HSE06", "HISS", "TASK", "r²SCAN"]}, "in_HSE06": {"both_charges_can_be_the_lowest": true, "mass_weighted_distortion_angstrom_root_u": 2.9, "from the edges of amorphous In₃GaZn₂O₈, eV": {"over_valence": 0.51, "under_conduction": 1.75}, "from the edges of amorphous HfO₂, eV": {"over_valence": 0.49, "under_conduction": 5.06}, "at the fixed atoms of charge +3": {"vertical_level_eV": 1.63, "relaxation_energy_eV": 1.12}, "eV in a cell of twice the area": 0.6}}, {"charges": "+2/+1", "eV": {"HSE06": 2.29, "HISS": 2.74, "TASK": 1.43, "r²SCAN": 1.4}, "against amorphous In₃GaZn₂O₈": {"over the conduction edge": ["HSE06", "r²SCAN"], "in the gap": ["HISS", "TASK"]}, "in_HSE06": {"both_charges_can_be_the_lowest": true, "mass_weighted_distortion_angstrom_root_u": 21.6, "note": "The two charges differ in their bonds, so the distortion and any relaxation energy include that rebonding, which may have a barrier.", "from the edges of amorphous In₃GaZn₂O₈, eV": {"over_valence": 2.29, "under_conduction": -0.02}, "from the edges of amorphous HfO₂, eV": {"over_valence": 2.27, "under_conduction": 3.28}, "at the fixed atoms of charge +1": {"vertical_level_eV": 0.78, "relaxation_energy_eV": 1.5}, "eV in a cell of twice the area": 2.42}}], "U = E(q+1) + E(q−1) − 2E(q), in eV, by q": {"+2": {"HSE06": 1.78, "HISS": 2.09, "TASK": 1.25, "r²SCAN": 1.21}}, "charge_states": [{"charge": "+3", "formation_energy_eV": {"HSE06": -4.06, "HISS": -5.33, "r²SCAN": -2.01}, "in_HSE06": {"net_spin_moment_mu_B": 0, "atoms": [{"atom": "Cu261", "bonds_angstrom": {"O94": 1.754, "O110": 1.809, "O98": 1.884, "O67": 1.913, "Zn44": 2.926}, "iao_charge": 1.38}, {"atom": "In27", "bonds_angstrom": {"O181": 2.075, "O75": 2.082, "O81": 2.11, "O234": 2.171, "O240": 2.194}, "iao_charge": 1.17, "iao_charge_in_the_clean_stack": 1.16}, {"atom": "O207", "bonds_angstrom": {"Hf149": 2.075, "In31": 2.128, "Hf150": 2.225}, "bond_angles_degrees": [103.0, 114.2, 127.9], "iao_charge": -0.81, "iao_charge_in_the_clean_stack": -0.83}, {"atom": "Zn44", "bonds_angstrom": {"O231": 1.905, "O134": 1.946, "O230": 1.991, "O186": 2.059, "Cu261": 2.926}, "iao_charge": 1.51, "iao_charge_in_the_clean_stack": 1.53}, {"atom": "O110", "bonds_angstrom": {"Cu261": 1.809, "Zn49": 1.952, "Zn53": 2.079, "In13": 2.098}, "bond_angles_degrees": [87.6, 91.9, 102.8, 116.5, 123.7, 126.8], "iao_charge": -1.11, "iao_charge_in_the_clean_stack": -1.21}, {"atom": "Zn53", "bonds_angstrom": {"O204": 1.983, "O99": 2.008, "O125": 2.046, "O110": 2.079, "O96": 2.135}, "iao_charge": 1.48, "iao_charge_in_the_clean_stack": 1.51}, {"atom": "O94", "bonds_angstrom": {"Cu261": 1.754, "Hf141": 2.086, "Hf169": 2.119, "Hf148": 2.703}, "bond_angles_degrees": [87.6, 90.4, 99.9, 104.9, 113.6, 150.5], "iao_charge": -0.75, "iao_charge_in_the_clean_stack": -0.91}, {"atom": "Hf159", "bonds_angstrom": {"O131": 2.036, "O64": 2.088, "O198": 2.091, "O129": 2.112, "O140": 2.148, "O217": 2.307}, "iao_charge": 1.57, "iao_charge_in_the_clean_stack": 1.59}], "new_bonds_angstrom": {"In27–O240": 2.19, "Zn44–O230": 1.99, "Zn44–Cu261": 2.93, "Zn53–O96": 2.14, "Zn53–O125": 2.05, "O67–Cu261": 1.91, "O92–Hf180": 2.33, "O94–Cu261": 1.75, "O98–Cu261": 1.88, "O110–Cu261": 1.81, "Hf142–O199": 2.32}, "broken_bonds_angstrom": {"In27–O207": 2.98, "Zn44–O110": 3.04, "Zn53–O94": 3.89, "Hf159–O199": 3.75, "Hf166–O184": 2.9}, "largest_move_of_a_host_atom_angstrom": {"within 5 Å": 1.91, "beyond": 1.22}, "localised_orbitals": [{"eV": 1.67, "spin": "both", "filling": 0.0, "share_on_the_near_atoms": 0.91, "largest_shares": {"Cu261": 0.44, "O94": 0.15, "O98": 0.12, "O67": 0.1}}], "included_correction_for_periodic_images_eV": 0.4, "near_atoms_angstrom": {"Cu261": [-0.18, -1.2, -0.76], "Zn44": [0.19, 0.99, 1.14], "O186": [-0.72, 1.42, -0.65], "O110": [0.41, -2.02, 0.75], "O67": [1.48, -0.69, -1.57], "O231": [2.02, 0.45, 1.05], "O98": [-1.99, -1.21, -0.26], "O94": [-0.94, -0.91, -2.31], "O134": [-1.44, 0.84, 2.19], "Hf169": [-2.29, 0.63, -1.76], "O230": [0.78, 2.87, 0.84], "In13": [2.17, -1.58, 1.81], "Hf155": [0.53, 2.95, -1.26], "In38": [-3.04, -0.34, 1.44], "O189": [0.51, 1.74, -2.98], "Zn49": [-0.77, -2.71, 2.14], "Hf141": [0.61, -0.26, -3.55], "Zn53": [0.31, -3.89, -0.14], "O204": [1.23, -3.39, -1.82], "Hf148": [-2.89, -2.68, -1.7], "O99": [-1.58, -3.93, -0.81], "O96": [-0.27, -4.54, 1.81], "O125": [1.17, 5.3, -0.58], "Hf149": [-2.64, 4.39, -1.97], "In31": [-5.09, 2.47, -0.32], "O234": [-3.71, 3.55, 2.55], "O81": [-3.27, -4.7, 2.1], "O75": [4.98, 3.4, 1.37], "O207": [-4.43, 4.4, -0.93], "O181": [4.85, -4.18, 1.41], "O131": [-3.05, -0.26, -6.63], "In27": [-5.03, 5.15, 1.89], "Hf150": [5.39, -5.02, -1.95], "O217": [-3.78, 2.73, -6.45], "O240": [4.89, 5.44, 3.77], "Hf159": [-3.21, 1.18, -8.06], "O198": [-1.42, 0.42, -8.82], "O140": [-5.24, 0.83, -7.45], "O64": [-2.09, 2.89, -8.45], "O129": [-4.2, 0.93, -9.92]}}, "change of HSE06's formation energy in a cell of twice the area, eV": -0.22, "higher_forms_without_the_electronic_search": {"HSE06": [{"eV_higher": 0.11, "net_spin_moment_mu_B": 0, "new_bonds_angstrom": {"In32–O233": 2.17, "Zn44–O77": 1.94, "Zn44–O230": 1.92, "Zn49–O206": 2.11, "Zn52–O220": 2.06, "O92–Hf180": 2.33, "O98–Cu261": 1.9, "O110–Cu261": 1.79, "Hf142–O199": 2.25, "O186–Cu261": 1.86, "O231–Cu261": 1.85}, "broken_bonds_angstrom": {"In4–O220": 2.81, "In24–O206": 3.28, "In32–O231": 3.17, "In39–O181": 2.78, "In40–O77": 2.51, "Zn44–O110": 3.61, "Zn44–O186": 2.82, "Zn45–O68": 2.75, "Hf159–O199": 3.74}}], "r²SCAN": [{"eV_higher": 0.2, "net_spin_moment_mu_B": 0, "new_bonds_angstrom": {"Zn44–O77": 1.94, "Zn44–O230": 1.92, "Zn49–O206": 2.12, "Zn52–O220": 2.15, "O92–Hf180": 2.33, "O98–Cu261": 1.92, "O110–Cu261": 1.8, "Hf142–O199": 2.25, "O186–Cu261": 1.87, "O231–Cu261": 1.88}, "broken_bonds_angstrom": {"In4–O220": 2.64, "In24–O206": 3.24, "In32–O231": 3.12, "Zn44–O110": 3.62, "Zn44–O186": 2.83, "Zn45–O68": 2.61, "Hf159–O199": 3.74}}, {"eV_higher": 0.38, "net_spin_moment_mu_B": 0, "new_bonds_angstrom": {"Zn44–O77": 1.94, "Zn44–O230": 1.91, "O92–Hf180": 2.33, "O98–Cu261": 1.91, "O110–Cu261": 1.81, "Hf142–O199": 2.25, "O186–Cu261": 1.86, "O231–Cu261": 1.88}, "broken_bonds_angstrom": {"In32–O231": 2.99, "Zn44–O110": 3.61, "Zn44–O186": 2.85, "Hf159–O199": 3.73}}, {"eV_higher": 0.43, "net_spin_moment_mu_B": 0, "new_bonds_angstrom": {"Zn44–O77": 2.0, "Zn44–O230": 1.95, "O67–Cu261": 1.88, "O92–Hf180": 2.34, "O94–Cu261": 1.84, "O110–Cu261": 2.22, "Hf142–O199": 2.28, "O186–Cu261": 1.93, "O231–Cu261": 1.86}, "broken_bonds_angstrom": {"In32–O231": 2.7, "Zn44–O110": 3.27, "Zn44–O186": 2.64, "O94–Hf148": 3.12, "Hf159–O199": 3.74}}]}}, {"charge": "+2", "formation_energy_eV": {"HSE06": -3.55, "HISS": -4.68, "r²SCAN": -1.82}, "in_HSE06": {"net_spin_moment_mu_B": 1, "atoms": [{"atom": "Cu261", "bonds_angstrom": {"O94": 1.85, "O110": 1.863, "O67": 2.032, "O98": 2.049, "Zn44": 2.872}, "iao_charge": 1.26}, {"atom": "In27", "bonds_angstrom": {"O181": 2.071, "O75": 2.079, "O81": 2.107, "O234": 2.169, "O240": 2.206}, "iao_charge": 1.17, "iao_charge_in_the_clean_stack": 1.16}, {"atom": "O207", "bonds_angstrom": {"Hf149": 2.08, "In31": 2.126, "Hf150": 2.228}, "bond_angles_degrees": [102.6, 113.3, 128.5], "iao_charge": -0.81, "iao_charge_in_the_clean_stack": -0.83}, {"atom": "Zn44", "bonds_angstrom": {"O231": 1.904, "O134": 1.95, "O230": 2.004, "O186": 2.044, "Cu261": 2.872}, "iao_charge": 1.51, "iao_charge_in_the_clean_stack": 1.53}, {"atom": "O110", "bonds_angstrom": {"Cu261": 1.863, "Zn49": 1.92, "Zn53": 2.016, "In13": 2.068}, "bond_angles_degrees": [90.0, 90.6, 106.5, 118.6, 122.5, 122.9], "iao_charge": -1.17, "iao_charge_in_the_clean_stack": -1.21}, {"atom": "Zn53", "bonds_angstrom": {"O204": 1.996, "O99": 2.009, "O110": 2.016, "O125": 2.03, "O96": 2.201}, "iao_charge": 1.48, "iao_charge_in_the_clean_stack": 1.51}, {"atom": "O94", "bonds_angstrom": {"Cu261": 1.85, "Hf141": 2.066, "Hf169": 2.098, "Hf148": 2.57}, "bond_angles_degrees": [87.5, 91.1, 97.4, 100.5, 112.7, 154.9], "iao_charge": -0.85, "iao_charge_in_the_clean_stack": -0.91}, {"atom": "Hf159", "bonds_angstrom": {"O131": 2.031, "O64": 2.095, "O198": 2.095, "O129": 2.122, "O140": 2.145, "O217": 2.289}, "iao_charge": 1.57, "iao_charge_in_the_clean_stack": 1.59}], "new_bonds_angstrom": {"In27–O240": 2.21, "Zn44–O230": 2.0, "Zn44–Cu261": 2.87, "Zn53–O96": 2.2, "Zn53–O125": 2.03, "O67–Cu261": 2.03, "O92–Hf180": 2.35, "O94–Cu261": 1.85, "O98–Cu261": 2.05, "O110–Cu261": 1.86, "Hf142–O199": 2.32}, "broken_bonds_angstrom": {"In27–O207": 2.95, "Zn44–O110": 3.07, "Zn53–O94": 3.87, "Hf159–O199": 3.72}, "largest_move_of_a_host_atom_angstrom": {"within 5 Å": 1.88, "beyond": 1.2}, "hirshfeld_spins": {"Cu261": 0.71}, "hyperfine_couplings_MHz": [{"atom": "Cu261", "isotope": "Cu-63", "isotropic": -258.0, "principal_values": [-783.5, -71.3, 80.9]}, {"atom": "O98", "isotope": "O-17", "isotropic": -52.7, "principal_values": [-81.2, -38.7, -38.4]}, {"atom": "O67", "isotope": "O-17", "isotropic": -41.7, "principal_values": [-65.7, -29.8, -29.5]}, {"atom": "O94", "isotope": "O-17", "isotropic": -30.9, "principal_values": [-64.5, -14.2, -14.1]}], "localised_orbitals": [{"eV": 3.8, "spin": "down", "filling": 0.0, "share_on_the_near_atoms": 0.89, "largest_shares": {"Cu261": 0.62}}], "included_correction_for_periodic_images_eV": 0.15, "near_atoms_angstrom": {"Cu261": [-0.14, -1.2, -0.73], "Zn44": [0.18, 0.97, 1.13], "O186": [-0.72, 1.41, -0.65], "O110": [0.43, -2.08, 0.81], "O231": [2.01, 0.44, 1.07], "O67": [1.58, -0.62, -1.65], "O98": [-2.13, -1.15, -0.25], "O94": [-0.99, -0.96, -2.35], "O134": [-1.44, 0.83, 2.21], "Hf169": [-2.27, 0.59, -1.77], "O230": [0.77, 2.86, 0.82], "Hf155": [0.53, 2.92, -1.28], "In13": [2.17, -1.59, 1.81], "In38": [-3.06, -0.34, 1.44], "O189": [0.47, 1.72, -2.99], "Zn49": [-0.8, -2.72, 2.14], "Hf141": [0.59, -0.3, -3.51], "Zn53": [0.32, -3.85, -0.14], "O204": [1.24, -3.36, -1.84], "Hf148": [-2.85, -2.6, -1.67], "O99": [-1.58, -3.89, -0.8], "O96": [-0.3, -4.57, 1.85], "Hf149": [-2.64, 4.36, -1.97], "O125": [1.18, 5.35, -0.55], "In31": [-5.1, 2.47, -0.31], "O234": [-3.71, 3.56, 2.56], "O81": [-3.27, -4.69, 2.1], "O75": [4.97, 3.4, 1.38], "O207": [-4.44, 4.4, -0.91], "O181": [4.85, -4.19, 1.39], "O131": [-3.06, -0.28, -6.64], "In27": [-5.02, 5.15, 1.88], "Hf150": [5.41, -5.0, -1.96], "O217": [-3.78, 2.72, -6.47], "O240": [4.89, 5.45, 3.77], "Hf159": [-3.21, 1.17, -8.05], "O198": [-1.41, 0.42, -8.83], "O140": [-5.25, 0.83, -7.47], "O64": [-2.1, 2.9, -8.46], "O129": [-4.19, 0.94, -9.92]}}, "change of HSE06's formation energy in a cell of twice the area, eV": -0.12, "higher_forms_without_the_electronic_search": {"r²SCAN": [{"eV_higher": 0.22, "net_spin_moment_mu_B": 1, "new_bonds_angstrom": {"Zn44–O77": 2.01, "Zn44–O230": 1.95, "O67–Cu261": 2.02, "O92–Hf180": 2.35, "O94–Cu261": 2.03, "O110–Cu261": 2.1, "Hf142–O199": 2.28, "O186–Cu261": 1.99, "O231–Cu261": 2.0}, "broken_bonds_angstrom": {"In32–O231": 2.51, "Zn44–O110": 3.29, "Zn44–O186": 2.75, "O94–Hf148": 2.97, "Hf159–O199": 3.72}}, {"eV_higher": 0.26, "net_spin_moment_mu_B": 1, "new_bonds_angstrom": {"Zn44–O77": 1.97, "Zn44–O230": 1.94, "Zn49–O206": 2.19, "O92–Hf180": 2.34, "O98–Cu261": 2.17, "O110–Cu261": 1.88, "Hf142–O199": 2.28, "O186–Cu261": 1.93, "O231–Cu261": 2.06}, "broken_bonds_angstrom": {"In24–O206": 3.15, "In32–O231": 2.82, "Zn44–O110": 3.57, "Zn44–O186": 2.88, "Hf159–O199": 3.71}}, {"eV_higher": 0.36, "net_spin_moment_mu_B": 1, "new_bonds_angstrom": {"Zn44–O77": 1.96, "Zn44–O230": 1.93, "Zn44–Cu261": 2.56, "O98–Cu261": 2.21, "O110–Cu261": 1.88, "O186–Cu261": 1.9, "O231–Cu261": 2.11}, "broken_bonds_angstrom": {"In32–O231": 2.63, "Zn44–O110": 3.52, "Zn44–O186": 2.95}}]}}, {"charge": "+1", "formation_energy_eV": {"HSE06": -1.26, "HISS": -1.94, "r²SCAN": -0.43}, "in_HSE06": {"net_spin_moment_mu_B": 0, "atoms": [{"atom": "Cu261", "bonds_angstrom": {"O186": 1.88, "O110": 1.902, "Zn44": 2.482}, "bond_angles_degrees": [83.4, 97.0, 164.1], "iao_charge": 0.71}, {"atom": "In27", "bonds_angstrom": {"O181": 2.081, "O75": 2.082, "O81": 2.101, "O234": 2.175, "O240": 2.209}, "iao_charge": 1.18, "iao_charge_in_the_clean_stack": 1.16}, {"atom": "O207", "bonds_angstrom": {"Hf149": 2.076, "In31": 2.103, "Hf150": 2.193}, "bond_angles_degrees": [104.6, 113.6, 130.3], "iao_charge": -0.81, "iao_charge_in_the_clean_stack": -0.83}, {"atom": "Zn44", "bonds_angstrom": {"O231": 1.945, "O230": 1.957, "O134": 1.965, "O77": 2.044, "Cu261": 2.482}, "iao_charge": 1.5, "iao_charge_in_the_clean_stack": 1.53}, {"atom": "O110", "bonds_angstrom": {"Zn49": 1.901, "Cu261": 1.902, "Zn53": 1.955, "In13": 2.058}, "bond_angles_degrees": [84.7, 102.4, 105.2, 107.7, 127.1, 132.0], "iao_charge": -1.16, "iao_charge_in_the_clean_stack": -1.21}, {"atom": "O186", "bonds_angstrom": {"Cu261": 1.88, "Hf155": 2.051, "Hf169": 2.082}, "bond_angles_degrees": [93.3, 111.5, 131.6], "iao_charge": -0.84, "iao_charge_in_the_clean_stack": -0.9}, {"atom": "Hf152", "bonds_angstrom": {"O67": 1.977, "O224": 2.02, "O233": 2.109, "O107": 2.149, "O192": 2.165, "O111": 2.214}, "iao_charge": 1.56, "iao_charge_in_the_clean_stack": 1.58}, {"atom": "O231", "bonds_angstrom": {"Zn44": 1.945, "In13": 2.195, "In32": 2.211, "In24": 2.245}, "bond_angles_degrees": [87.0, 92.9, 94.3, 102.3, 112.2, 151.5], "iao_charge": -0.97, "iao_charge_in_the_clean_stack": -0.95}], "new_bonds_angstrom": {"In24–O231": 2.25, "In27–O240": 2.21, "In36–O222": 2.32, "Zn44–O77": 2.04, "Zn44–O230": 1.96, "Zn44–Cu261": 2.48, "O92–Hf180": 2.36, "O110–Cu261": 1.9, "Hf142–O199": 2.31, "O186–Cu261": 1.88}, "broken_bonds_angstrom": {"In27–O207": 3.01, "Zn44–O110": 3.3, "Zn44–O186": 2.94, "Hf152–O231": 3.17, "Hf159–O199": 3.71}, "largest_move_of_a_host_atom_angstrom": {"within 5 Å": 1.45, "beyond": 1.2}, "localised_orbitals": [{"eV": 0.01, "spin": "both", "filling": 1.0, "share_on_the_near_atoms": 0.62, "largest_shares": {"Cu261": 0.43}}, {"eV": 0.09, "spin": "both", "filling": 1.0, "share_on_the_near_atoms": 0.75, "largest_shares": {"Cu261": 0.53}}, {"eV": 0.27, "spin": "both", "filling": 1.0, "share_on_the_near_atoms": 0.93, "largest_shares": {"Cu261": 0.65, "O186": 0.13}}, {"eV": 1.08, "spin": "both", "filling": 1.0, "share_on_the_near_atoms": 0.94, "largest_shares": {"Cu261": 0.64}}], "included_correction_for_periodic_images_eV": 0.02, "near_atoms_angstrom": {"Cu261": [0.0, 0.0, 0.0], "O186": [-0.82, 1.57, -0.64], "O110": [0.34, -1.7, 0.78], "Zn44": [0.28, 1.34, 2.07], "O67": [1.71, -0.54, -1.73], "Zn53": [-0.07, -2.39, -1.01], "O94": [-0.91, -1.03, -2.21], "O98": [-2.44, -1.12, -0.27], "O231": [2.07, 0.62, 1.8], "Hf169": [-2.26, 0.51, -1.72], "O134": [-1.61, 0.91, 2.36], "O230": [0.76, 2.84, 0.91], "In13": [2.1, -1.57, 1.83], "Hf155": [0.56, 2.96, -1.21], "Zn49": [-0.83, -2.71, 1.88], "O189": [0.5, 1.73, -2.95], "In38": [-3.13, -0.31, 1.48], "O192": [2.55, 2.22, -1.03], "Hf152": [3.4, 0.23, -1.05], "O107": [3.71, -1.38, 0.34], "In32": [2.95, 2.57, 1.24], "O77": [0.44, 1.31, 4.11], "O233": [4.5, 1.0, 0.58], "In24": [2.49, 0.53, 4.01], "O224": [4.25, -1.0, -2.4], "Hf149": [-2.67, 4.29, -2.0], "O111": [4.82, 1.6, -2.06], "In31": [-5.13, 2.46, -0.32], "O234": [-3.71, 3.61, 2.51], "O81": [-3.3, -4.66, 1.96], "O75": [4.97, 3.42, 1.34], "O207": [-4.48, 4.34, -0.99], "O181": [4.74, -4.17, 1.4], "In27": [-5.05, 5.19, 1.84], "Hf150": [5.4, -5.03, -1.95], "O240": [4.89, 5.48, 3.75]}}, "change of HSE06's formation energy in a cell of twice the area, eV": 0.01, "higher_forms_without_the_electronic_search": {"r²SCAN": [{"eV_higher": 0.08, "net_spin_moment_mu_B": 0, "new_bonds_angstrom": {"In24–O231": 2.28, "In27–O240": 2.26, "Zn44–O77": 2.05, "Zn44–O230": 1.96, "Zn44–Cu261": 2.44, "O110–Cu261": 1.89, "O186–Cu261": 1.87}, "broken_bonds_angstrom": {"In27–O207": 2.81, "Zn44–O110": 3.24, "Zn44–O186": 2.96, "Hf152–O231": 3.09}}, {"eV_higher": 0.62, "net_spin_moment_mu_B": 0, "new_bonds_angstrom": {"Zn44–Cu261": 2.6, "Zn53–O96": 2.23, "Zn53–O125": 2.09, "O67–Cu261": 2.08, "O92–Hf180": 2.36, "O94–Cu261": 1.94, "O110–Cu261": 1.87, "Hf142–O199": 2.33}, "broken_bonds_angstrom": {"Zn44–O110": 2.94, "Zn53–O94": 3.78, "Hf159–O199": 3.69}}, {"eV_higher": 1.08, "net_spin_moment_mu_B": 0, "new_bonds_angstrom": {"Zn44–Cu261": 2.55, "Zn49–O206": 2.11, "Zn53–Cu261": 2.31, "O98–Cu261": 1.81, "O110–Cu261": 1.79}, "broken_bonds_angstrom": {"In24–O206": 2.94, "Zn44–O110": 3.2}}, {"eV_higher": 1.12, "net_spin_moment_mu_B": 0, "new_bonds_angstrom": {"In24–O231": 2.21, "In27–O240": 2.19, "In36–O222": 2.27, "Zn49–O99": 2.18, "Zn53–O216": 2.18, "Zn53–O247": 2.19, "O67–Cu261": 1.83, "O92–Hf180": 2.36, "O94–Cu261": 2.21, "O110–Cu261": 1.81, "Hf142–O199": 2.34}, "broken_bonds_angstrom": {"In27–O207": 3.08, "Zn53–O110": 3.91, "O94–Hf148": 2.91, "Hf152–O231": 3.24, "Hf159–O199": 3.7}}]}}], "charges_tried_and_not_held": {"r²SCAN": {"+4": "a hole lay in the stack's own filled states, wholly or in part", "0": "an electron lay in the stack's own empty states, wholly or in part"}}, "agreement_of_the_functionals": {"formation_energies_of_one_sign": "3 of 3"}, "run_times": ["r²SCAN relaxation in our DFT code, 42 runs (260 to 261 atoms): 135 to 1,825 s each on 16 vCPUs (AMD EPYC, AMD EPYC 9755, Intel Xeon, Intel Xeon 6975P-C).", "search of the defect's forms with the learned potential PET-MAD, 2 runs (261 atoms): 384 to 498 s each on 16 vCPUs (AMD EPYC).", "r²SCAN single point with a search for lower states in our DFT code, 4 runs (260 to 261 atoms): 209 to 439 s each on 32 vCPUs (AMD EPYC).", "r²SCAN rough single points on the proposed forms in our DFT code, 6 runs (261 atoms): 130 to 321 s each on 16 vCPUs (AMD EPYC, AMD EPYC 9755, Intel Xeon).", "relaxations with a learned potential, and not DFT, 6 runs (261 atoms): 9 to 15 s each on one shared H100.", "r²SCAN relaxation in our DFT code, 4 runs (260 to 261 atoms): 22 to 24 s each on one H100.", "r²SCAN single point with a search for lower states in our DFT code, 3 runs (261 atoms): 19 to 36 s each on one H100.", "HSE06 relaxation in our DFT code (260 atoms): 35 s on one H200.", "HSE06 single point with a search for lower states in our DFT code (260 atoms): 1,199 s on 32 vCPUs (AMD EPYC).", "HSE06 relaxation in our DFT code, 8 runs (261 to 521 atoms): 27 to 155 s each on one H100.", "HSE06 single point with a search for lower states in our DFT code, 5 runs (261 atoms): 65 to 86 s each on one H100.", "HISS single point with a search for lower states in our DFT code, 3 runs (261 atoms): 89 to 137 s each on one H100.", "HISS single point with a search for lower states in our DFT code (260 atoms): 1,479 s on 32 vCPUs (AMD EPYC).", "TASK single point with a search for lower states in our DFT code, 3 runs (261 atoms): 21 to 36 s each on one H100.", "TASK single point with a search for lower states in our DFT code (260 atoms): 177 s on 32 vCPUs (AMD EPYC)."]}